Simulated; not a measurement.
{"formula": "CsYInTe3", "space_group": "P2_1/m", "property": "plasma frequency and Fermi velocity", "method": {"name": "r²SCAN+rVV10", "program": "The DFT code and BoltzTraP2 26.3.1", "known_error": "In our tests on 28 metals, its plasma frequencies missed the measured ones by 13% in the median and were mostly too high, most of all in the magnets Fe and FeSn, at 1.7 and 2.6 times the measured."}, "notes": ["BoltzTraP2 interpolated the bands from 350 irreducible k-points. The sums over the Fermi surface are at 300 K, without spin–orbit coupling. The plasma frequency is Drude's, unscreened. All electrons are taken to have one mean free path λ, which isn't calculated. Correlations that make electrons heavier are left out."], "structure": {"cell": {"a": 10.426, "b": 4.333, "c": 10.677, "beta": 106.94}, "sites": [["Cs", "2e", 0.1823, 0.25, 0.2229], ["Y", "2e", 0.6434, 0.25, 0.1487], ["In", "2e", 0.1154, 0.25, 0.5667], ["Te", "2e", 0.1386, 0.25, 0.84], ["Te", "2e", 0.5598, 0.25, 0.8505], ["Te", "2e", 0.7007, 0.25, 0.4514]], "relaxed_in": "r²SCAN+rVV10", "starting_structure": "a calculated one from the Alexandria database"}, "values": {"plasma_frequency_eV": 1.25, "rms_fermi_velocity_1e5_m_per_s": 2.49, "resistivity_times_mean_free_path_1e-16_ohm_m2": 84.0, "lowest_plasma_frequency_eV": 0.44, "highest_plasma_frequency_eV": 1.52, "resistivity_times_mean_free_path_along_best_axis_1e-16_ohm_m2": 54.6, "resistivity_times_mean_free_path_along_worst_axis_1e-16_ohm_m2": 476}, "ground_state": {"method": "r²SCAN+rVV10", "program": "dft", "energy_above_hull_meV_per_atom": 67, "magnetic_order": "none"}, "notes_on_the_results": {"notes": ["The plasma frequency is 1.52 eV along b, 1.47 at 4° from [101] and 0.44 at 2° from [10−1], with a root mean square of 1.25. On their own k-mesh, these sums have 0.37 states per eV and atom at the Fermi level.", "The resistivity times λ is 54.6 × 10⁻¹⁶ Ω m² along b, 65.4 at 3° from [101] and 476 at 2° from [10−1], with a harmonic mean of 84.0."]}, "run_times": {"this_property": ["r²SCAN+rVV10 single point with band energies, 5 runs (12 atoms, 100 k-points): from 15 s (bands at 52 k-points) to 38 s (bands at 350 k-points) on 16 vCPUs (Intel Xeon), summing to 2.4 min.", "BoltzTraP2, band interpolation and Boltzmann transport, 3 runs (12 atoms, 3 bands): from 2 s (52 irreducible k-points) to 3 s (350 irreducible k-points) on 4 vCPUs (AMD EPYC), summing to 7 s.", "Together these used 38 vCPU-minutes."]}}